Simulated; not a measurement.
{"formula": "Ti2VGa3", "space_group": "Immm", "property": "magnetic moments under pressure", "method": {"name": "r²SCAN, from cells of slightly less and more volume with the shape and atoms relaxed, at 0 K", "program": "dft", "known_error": "In our tests of r²SCAN on three strongly magnetic metals, the net moment's fall with pressure was within 12% of the measured one in two of them, but three times too small in YFe₂, and in 29 crystals whose d ln m/d ln V was 1 or more, another meta-GGA found no magnetic order in half, and typically differed by a factor of two in the rest."}, "caution": "The crystal's structure or ground state is in some doubt; see the notes after the results.", "values": {"log_moment_slope_with_log_volume": 6.51, "hydrostatic_bulk_modulus_GPa": 119}, "structure": {"cell": {"a": 3.605, "b": 3.874, "c": 13.465}, "sites": [["Ti", "4i", 0, 0, 0.1621], ["V", "2b", 0, 0.5, 0.5], ["Ga", "2d", 0.5, 0, 0.5], ["Ga", "4i", 0, 0, 0.3588]], "relaxed_in": "r²SCAN", "starting_structure": "a calculated one from the Alexandria database"}, "ground_state": {"method": "r²SCAN", "program": "dft", "energy_above_hull_meV_per_atom": 60, "magnetic_order": "antiferromagnetic"}, "notes_on_the_results": {"notes": ["With 2% less and more volume (steps of 0.02 in ln V), and the shape and atoms relaxed, in the same magnetic order, the pressure changes by +2.51 and −2.26 GPa, which is a bulk modulus of 119 GPa. Each 1% of volume changes a by 0.37%, b by 0.30% and c by 0.33%.", "The integral of the spin density's size, which is 0.32 μB per atom, changes by −12.27% when squeezed and by +13.78% when stretched, so d ln m/d ln V is 6.51.", "The remaining notes are on the crystal's structure and ground state.", "Only some starts reach its moments, and DFT often gives such a metal moments that the real one lacks, so this one's may not be real."]}, "run_times": {"this_property": ["r²SCAN relaxation in a fixed cell, 7 runs (12 atoms, 525 k-points, spin-polarised): from 31 s to 85 s (both of those: 4 steps) on 16 vCPUs, summing to 6.3 min."]}}